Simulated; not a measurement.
{"formula": "KCuSeBr6", "space_group": "C2", "property": "electric field gradients and quadrupole couplings", "method": {"name": "r²SCAN+rVV10", "program": "dft", "known_error": "In our tests on 74 crystals, 83 quadrupole couplings of various elements lay typically 10% from the measured ones, and within 25% four times in five, though small ones can be far off."}, "notes": ["The gradients are for atoms at rest. Vzz is the tensor's principal value of largest size. A coupling is the size of eQVzz/h, for the isotope's tabulated quadrupole moment Q (Stone, IAEA, INDC(NDS)-0833, 2021). A site's number counts its element's sites in the structure's order.", "The remaining notes are on the crystal's structure and ground state.", "r²SCAN binds monovalent Cu in halides too weakly against divalent Cu and the metal, by 0.3 to 0.5 eV for each Cu atom in our tests against measurement. So it makes the real CuCl, CuBr and CuI unstable, and halides with less Cu too stable.", "r²SCAN+rVV10 puts Cu's and Ag's filled d levels too high, so such a compound's gap is typically 1 to 2 eV too narrow, and can close."], "caution": "Some of these results are doubtful; see the notes after them.", "values": {"sites": {"K": {"Vzz_1e21_V_per_m2": 0.95, "asymmetry": 0.62, "isotope": "39K", "quadrupole_coupling_size_MHz": 1.39, "highest_NQR_line_MHz": 0.737}, "Cu": {"Vzz_1e21_V_per_m2": 3.36, "asymmetry": 0.4, "Vzz_axis": "along c", "isotope": "63Cu", "quadrupole_coupling_size_MHz": 17.9, "highest_NQR_line_MHz": 9.17}, "Se": {"Vzz_1e21_V_per_m2": 2.74, "asymmetry": 0.88}, "Br1": {"Vzz_1e21_V_per_m2": 35.5, "asymmetry": 0.73, "isotope": "79Br", "quadrupole_coupling_size_MHz": 265, "highest_NQR_line_MHz": 144}, "Br2": {"Vzz_1e21_V_per_m2": 47.3, "asymmetry": 0.39, "isotope": "79Br", "quadrupole_coupling_size_MHz": 353, "highest_NQR_line_MHz": 181}, "Br3": {"Vzz_1e21_V_per_m2": 48.9, "asymmetry": 0.14, "isotope": "79Br", "quadrupole_coupling_size_MHz": 365, "highest_NQR_line_MHz": 183}}}, "structure": {"cell": {"a": 6.513, "b": 12.775, "c": 6.783, "beta": 98.48}, "sites": [["K", "2a", 0, 0, 0], ["Cu", "2b", 0, 0.4007, 0.5], ["Se", "2b", 0, 0.6921, 0.5], ["Br", "4c", 0.1548, 0.5329, 0.3038], ["Br", "4c", 0.2059, 0.8224, 0.3073], ["Br", "4c", 0.202, 0.2085, 0.2117]], "relaxed_in": "r²SCAN+rVV10", "starting_structure": "a calculated one from the Alexandria database"}, "ground_state": {"method": "r²SCAN+rVV10", "program": "dft", "energy_above_hull_meV_per_atom": 109, "magnetic_order": "none"}, "notes_on_the_results": {"notes": ["By Löwdin's projections, Cu's d orbitals hold 9.77 electrons, and dxy + dx²−y² − (dxz + dyz)/2 − dz² is +0.03, with z along the axis of Vzz. These counts move charge from anions to cations, so they compare only between sites with like neighbours, and to about 0.03 electron. A positive imbalance makes Vzz more positive, but uneven p orbitals, which aren't counted, often outweigh it.", "Where the asymmetry is near 1, Vzz's sign and axis say little."]}, "run_times": {"this_property": ["r²SCAN+rVV10 single point with electric field gradients (9 atoms, 144 k-points): 23 s on 4 vCPUs (AMD EPYC).", "r²SCAN+rVV10 single point (9 atoms, 144 k-points): 28 s on 4 vCPUs (AMD EPYC).", "Together these used 3.4 vCPU-minutes."]}}